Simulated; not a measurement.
{"formula": "Zn2GeO4", "space_group": "R-3", "property": "band gap under pressure", "method": {"name": "r²SCAN, from cells of slightly less and more volume with the shape and atoms relaxed, at 0 K", "program": "dft", "known_error": "In our tests of r²SCAN on nine mostly stiff crystals without moments, the gap's dE/d ln V was on average 1.0 eV from the measured one and its dE/dP 7 meV per GPa, though a soft crystal's error per GPa can be many times that."}, "notes": ["The remaining notes are on the crystal's structure and ground state.", "A real form can lie above another if it is made at high pressure or temperature. DFT can also misrank two forms, as r²SCAN puts rutile above anatase, and hcp Co above bcc.", "The gap in r²SCAN is typically 20 to 30% too narrow, by our tests."], "caution": "The crystal's structure or ground state is in some doubt; see the notes after the results.", "values": {"gap_slope_with_pressure_meV_per_GPa": 30.0, "gap_slope_with_log_volume_eV": -3.65, "least_direct_gap_slope_with_log_volume_eV": -3.65, "hydrostatic_bulk_modulus_GPa": 122}, "measured": ["Measured: bulk modulus 117.8 GPa (powder, 295 K, synchrotron X-ray diffraction in a diamond anvil cell)."], "structure": {"cell": {"a": 14.25, "c": 9.515}, "sites": [["Zn", "18f", 0.0215, 0.2118, 0.0843], ["Zn", "18f", 0.0244, 0.2153, 0.4172], ["Ge", "18f", 0.0197, 0.2143, 0.7499], ["O", "18f", 0.0026, 0.3279, 0.7484], ["O", "18f", 0.0844, 0.2089, 0.9037], ["O", "18f", 0.0878, 0.2107, 0.5976], ["O", "18f", 0.1015, 0.214, 0.2501]], "relaxed_in": "r²SCAN", "starting_structure": "a measured one from the Crystallography Open Database"}, "ground_state": {"method": "r²SCAN", "program": "dft", "energy_above_hull_meV_per_atom": 8, "band_gap_eV": 2.73, "magnetic_order": "none"}, "notes_on_the_results": {"notes": ["With 2% less and more volume (steps of 0.02 in ln V), and the shape and atoms relaxed, the pressure changes by +2.50 and −2.37 GPa, which is a bulk modulus of 122 GPa. Each 1% of volume changes a by 0.37% and c by 0.25%.", "The r²SCAN gap changes by +70 meV when squeezed and by −76 meV when stretched, so dE/d ln V is −3.65 eV and dE/dP is 30.0 meV per GPa.", "The gap stays direct, so the least direct gap has nearly the same slope.", "The remaining notes are on the crystal's structure and ground state.", "The crystal lies 8 meV per atom above another structure of this formula, one from Alexandria in space group P4_122."]}, "run_times": {"this_property": ["r²SCAN relaxation in a fixed cell, 5 runs (42 atoms, 80 k-points): from 25 s (2 steps) to 2.6 min (3 steps) on 16 vCPUs, summing to 8.0 min.", "r²SCAN single point with band energies, 3 runs (42 atoms, 3×3×3 k-mesh, bands at 10 k-points): 15 to 57 s each on 16 vCPUs (Intel Xeon), summing to 87 s.", "Together these used 2.5 vCPU-hours."]}}